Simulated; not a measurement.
{"formula": "Cs2RbCeCl6", "space_group": "Fm-3m", "property": "orbital make-up of the electronic states", "method": {"name": "r²SCAN+U (U = 1 eV on Ce), with Löwdin's projections of the states", "program": "dft", "known_error": "We haven't tested it with a U on an f shell, and without a U another choice of orbitals often changes a share by 10 to 60% of itself, and typically moves a centre by 0.1 eV, or by 0.3 for an early metal's d and 0.7 for a metal's p."}, "notes": ["The DFT code projects the states on free atoms' orbitals, made orthogonal by Löwdin's method, and our own script averages over energy, so counts and shares are approximate.", "A shell's centre is the mean energy of the middle 80% of its filled states, over all its element's atoms, and its marks are the means around their 10% and 90% points. Its count includes its share of the bonds, so a formally empty shell has one too.", "Energies are from the valence-band top, and states are counted down to −12 eV, or −17 for Cs 5p, Rb 4p, Ce 5d and Cl 3p. A shell may have gaps between its marks, so its centre is a mean and needn't be a level. Weight in a distant band can pull a mark far out, and the centre too.", "The U lowers the filled states of the shell that it acts on and raises the empty ones, so these figures depend on its size.", "The shares of the highest filled and the lowest empty state are means over any states that are degenerate with them. Those within 0.3 eV can differ, since a flatter band nearby can outweigh that state.", "The rest of the states lies in shells that aren't named, such as most elements' outer s, or in no orbital, as between the atoms. Most metals' empty p shells aren't projected on, so their neighbours' counts and shares take in part of that weight.", "The empty d shell of Cs isn't projected on, so the other atoms' shares take in part of that weight.", "The d shell of Ce is wide enough to take in part of the neighbours' states, so its weight in the filled states can be too high.", "These states are calculated without spin–orbit coupling, which would split Ce 4f, Cs 5p and Rb 4p.", "The remaining notes are on the crystal's structure and ground state.", "In our tests on UO₂, CeO₂ and CeF₃, the gap in r²SCAN+U was about 1 to 3 eV too narrow (against the measured gaps in Chen and Kaltsoyannis, J. Phys. Chem. C 126, 11426, 2022; Lukens et al., Chemical Science, 2023; and Itoh et al., Journal of Luminescence, 2009).", "r²SCAN+U can choose the wrong magnetic order, or give one to a crystal that really has none."], "caution": "The crystal's structure or ground state is in some doubt; see the notes after the results.", "values": {"filled_shells": {"Cs 5p": {"electrons_per_atom": 6.0, "centre_eV": -8.84, "lower_mark_eV": -8.9, "upper_mark_eV": -8.8}, "Rb 4p": {"electrons_per_atom": 6.0, "centre_eV": -10.36, "lower_mark_eV": -10.4, "upper_mark_eV": -10.3}, "Ce 5d": {"electrons_per_atom": 1.6, "centre_eV": null, "lower_mark_eV": null, "upper_mark_eV": -3.5}, "Ce 4f": {"electrons_per_atom": 1.2, "centre_eV": -0.28, "lower_mark_eV": -2.8, "upper_mark_eV": 0.0}, "Cl 3p": {"electrons_per_atom": 5.6, "centre_eV": -3.11, "lower_mark_eV": -3.8, "upper_mark_eV": -2.6}}, "shares_within_0.3_eV_of_the_valence_band_top_percent": {"Ce 4f": 100}, "shares_within_0.3_eV_of_the_conduction_band_bottom_percent": {"Ce 4f": 96, "Cl 3p": 3, "the rest": 1}, "shares_of_the_highest_filled_state_percent": {"Ce 4f": 100}, "shares_of_the_lowest_empty_state_percent": {"Ce 4f": 96, "Cl 3p": 2, "the rest": 2}, "other_spins_edge_below_the_valence_band_top_eV": 2.47, "other_spins_edge_above_the_conduction_band_bottom_eV": 0.83, "top_and_bottom_have_opposite_spins": false}, "structure": {"cell": {"a": 11.674}, "sites": [["Cs", "8c", 0.25, 0.25, 0.25], ["Rb", "4a", 0, 0, 0], ["Ce", "4b", 0.5, 0.5, 0.5], ["Cl", "24e", 0.265, 0, 0]], "relaxed_in": "r²SCAN+U (U = 1 eV on Ce)", "starting_structure": "a calculated one from the Materials Project"}, "ground_state": {"method": "r²SCAN+U", "program": "dft", "energy_above_hull_meV_per_atom": 45, "magnetic_order": "ferromagnetic", "kind_of_order_is_decided_in_this_method": false}, "notes_on_the_results": {"notes": ["Part of Ce 5d lies far down, among the s bands, which pull its lower mark down to −15.4 eV, and can pull its centre too, which comes out at −5.29 eV, so neither is given as a value.", "The highest energy at which Cs 5p holds most of the states is −8.79 eV, and the next band begins 4.65 eV above that. The highest energy at which Rb 4p holds most of the states is −10.34 eV, and the next band begins 1.45 eV above that.", "The remaining notes are on the crystal's structure and ground state.", "The magnetic order is undecided, since the lowest states are too close to rank with confidence. The spins lie 8.3 Å or more apart and hardly couple, so they would be paramagnetic at all but the lowest temperatures.", "The electrons with a U may settle in several states, and this is the lowest that a search found in this cell."]}, "run_times": {"this_property": ["r²SCAN+U single point with density of states (10 atoms, 4×4×4 k-mesh, 9×9×9 k-mesh for the density of states, spin-polarised): 52 s on 16 vCPUs (Intel Xeon)."]}}